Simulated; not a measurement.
{"property": "core-level binding energies and their shifts (XPS)", "surface": "bare W(110)", "species": "C4F6 (hexafluorobutadiene), adsorbed whole. 4 of its C are each bonded to 1 W of the surface; 3 of its F are each bonded to 1 W of the surface.", "structure_from": "r²SCAN+rVV10 in our DFT code relaxed it, after a search with a learned potential. It's the lowest structure found in which the adsorbate stays whole, but the search also met a lower product of a reaction. In that functional it lies at -3.18 eV from the clean slab and the free adsorbate.", "series": ["Core levels after adsorption of the fluorocarbons on bare W(110), changing the carbon frame", "Core levels after adsorption of C4F6 on the close-packed faces of bare metals, changing the metal", "Core levels after adsorption of C4F6 on the metals, nitrides and oxides that meet in selective deposition, changing the surface"], "slab": "The slab was cut from the bulk crystal, with 4 atomic layers. The lowest 2 are held at the bulk's places. Here its cell has 64 W, 6 F and 4 C in all, on 1.13 nm², which makes 0.88 of the added species per nm².", "definition": "A binding energy is the energy that takes one electron out of that atom's core shell, with the other electrons relaxed and the nuclei held, as in the main line of an X-ray photoelectron spectrum (XPS). It counts from the Fermi level. For a shift from a gas, the clean face's work function is added. A shift is this line less the other, so that a positive one is a higher binding energy. Its initial-state part is the change in the depth of the shell's Kohn–Sham level without a hole, and its final-state part is the rest, which is negative where the hole is better screened. Satellites, multiplets and vibrations are left out.", "method": "Plane-wave PAW DFT in VASP 6.6.1, in r²SCAN, RPBE and PBEsol, all on that one structure, with a cutoff of 450 eV, real-space projectors, Gaussian smearing of 0.15 eV, a Γ-centred 3×3 mesh, and the Coulomb kernel cut off across the vacuum. The PAW files are W_sv_GW, F and C. Each energy is the difference of two self-consistent total energies, with and without the hole (ΔSCF). The hole is spherical and has no spin, and the rest of the core is frozen. The runs have no spin. The electron goes to the Fermi level. Our own classical correction, for a charge and its mirror image with the calculated dipole, takes out the repulsion of the hole's periodic images. Charges are Bader's, from critic2, and count the hole's own. They're only a rough guide to a shift, since a hole makes its atom's basin swell, and the border between two atoms of one element moves easily. So a species' gain of Bader electrons overstates what the hole draws from the slab, most of all where its atom is bonded to the surface. A bond here is a distance within about 0.4 Å of the sum of two covalent radii.", "scale": "The calculation gives only differences, so each functional is made to match one measured line of each element, which no shift depends on: F 1s at 694.31 eV in HF gas (as given by Beach, 1985); C 1s at 290.84 eV in CH4 gas (as given by Wang and Chong, 2025); W 4f7/2 at 31.4 eV from the Fermi level in tungsten (as given by the X-Ray Data Booklet).", "known_errors": "Our lab check was on faces of metals, clean and with atoms or small molecules. r²SCAN missed 19 measured shifts of the substrate's own top atoms by 0.07 eV on average, or 20% of their mean size (RPBE by 0.06 eV and PBEsol by 0.06 eV), and by 0.1 at most, and had the right sign in 15 of the 15 of 0.2 eV or more. It missed 34 binding energies by 0.20 eV on average, or 0.05% (RPBE by 0.26 eV and PBEsol by 0.27 eV), and by 0.7 at most. In a change of those from one species or surface to another it missed by 0.29 eV, or 23% of the changes' mean size. That met our own marks. It had no case like this one, with such a species on this sort of substrate, so these values' errors may be larger. On the molecules by which we chose the PAW files, r²SCAN's shifts differed on average from those of all-electron PySCF, whose whole core relaxes, by 0.03 eV for F (3%; 8 molecules; 0.01 eV in the final-state part alone), 0.05 eV for C (1%; 10 molecules; 0.03 eV in the final-state part alone) and 0.07 eV for W (1%; 4 molecules; 0.03 eV in the final-state part alone). In tests on Al, Cu or Ru, a line moved by 0.02 eV on average and 0.07 at most with the holes twice as far apart, at the same coverage (6 holes, in PBEsol); by 0.01 eV on average and 0.02 at most with a finer k-mesh (6 holes, in PBEsol); by 0.04 eV on average and 0.14 at most with a cutoff of 600 eV and exact projectors (6 holes, in r²SCAN). At the top of a tall species the holes' distance moved one by 0.11 eV. No thicker slab of a metal was tested. No shift of a surface species from a free molecule was checked against measurements, and such a one also has the error of the face's vacuum level. The lines are for this coverage, and include the field of the species in the other cells. In three PBEsol tests outside metals, a quarter of the coverage moved a line by 0.14 to 0.37 eV, or 14 to 27% of the species' change to the vacuum level. A line also depends on its structure: bonds 0.02 Å shorter moved one molecule's Hf 4f by 0.22 eV.", "substrate": {"about": "Its own lines are of a hole in a supercell of 64 atoms of the bulk crystal, at the slab's calculated lattice. The scales' crystals have lattices of their own, so even a pure metal's line can differ a little from the one that sets its scale.", "binding_energy_eV": {"W 4f7/2": {"r²SCAN": 31.39, "RPBE": 31.39, "PBEsol": 31.39}}, "clean_face's_work_function_eV": {"r²SCAN": 4.92, "RPBE": 4.68, "PBEsol": 4.92}, "work_function_with_the_species_in_r²SCAN_eV": 5.34}, "lines": [{"line": "F 1s", "atom": "F1", "which_is": "F in C4F6, bonded to C, and to W of the surface", "atoms_like_it_with_itself": 3, "bond_lengths_ang": {"C": [1.51], "surface W": [2.24]}, "height_over_the_clean_face's_outermost_heavy_atom_ang": 2.2, "binding_energy_eV": {"r²SCAN": 685.51, "RPBE": 685.46, "PBEsol": 685.58}, "shifts": [{"from": "free C4F6's F bonded to C (the mean of 3 such atoms, at 694.43 eV in r²SCAN, which lie from 693.71 to 694.79)", "eV": {"r²SCAN": -4.0, "RPBE": -4.08, "PBEsol": -3.92}, "initial-state_part_in_r²SCAN_eV": -0.42, "final-state_part_in_r²SCAN_eV": -3.58}], "in_r²SCAN": {"bader_charge_without_and_with_the_hole_e": [-0.64, -0.01], "species'_gain_of_bader_electrons_with_the_hole": 0.62, "range_of_the_like_atoms'_initial-state_shifts_from_this_one_eV": [-0.12, 0.04], "correction_for_the_hole's_images_already_included_eV": -0.01}}, {"line": "C 1s", "atom": "C2", "which_is": "C in C4F6, bonded to 2 C and F, and to W of the surface", "atoms_like_it_with_itself": 2, "bond_lengths_ang": {"C": [1.42, 1.51], "F": [1.44], "surface W": [2.21]}, "height_over_the_clean_face's_outermost_heavy_atom_ang": 2.0, "binding_energy_eV": {"r²SCAN": 285.89, "RPBE": 285.86, "PBEsol": 286.01}, "shifts": [{"from": "free C4F6's C bonded to 2 C and F", "eV": {"r²SCAN": -3.36, "RPBE": -3.31, "PBEsol": -3.17}, "initial-state_part_in_r²SCAN_eV": 0.11, "final-state_part_in_r²SCAN_eV": -3.47}], "in_r²SCAN": {"bader_charge_without_and_with_the_hole_e": [0.25, -0.66], "species'_gain_of_bader_electrons_with_the_hole": 0.9, "range_of_the_like_atoms'_initial-state_shifts_from_this_one_eV": [0.0, 0.13], "correction_for_the_hole's_images_already_included_eV": 0.0}}, {"line": "C 1s", "atom": "C3", "which_is": "C in C4F6, bonded to 2 F and C, and to W of the surface", "atoms_like_it_with_itself": 2, "bond_lengths_ang": {"F": [1.35, 1.49], "C": [1.51], "surface W": [2.19]}, "height_over_the_clean_face's_outermost_heavy_atom_ang": 2.1, "binding_energy_eV": {"r²SCAN": 287.43, "RPBE": 287.33, "PBEsol": 287.47}, "shifts": [{"from": "free C4F6's C bonded to 2 F and C", "eV": {"r²SCAN": -3.75, "RPBE": -3.7, "PBEsol": -3.58}, "initial-state_part_in_r²SCAN_eV": -0.86, "final-state_part_in_r²SCAN_eV": -2.89}], "in_r²SCAN": {"bader_charge_without_and_with_the_hole_e": [0.78, 0.05], "species'_gain_of_bader_electrons_with_the_hole": 0.85, "range_of_the_like_atoms'_initial-state_shifts_from_this_one_eV": [0.0, 0.08], "correction_for_the_hole's_images_already_included_eV": -0.01}}, {"line": "F 1s", "atom": "F4", "which_is": "F in C4F6, bonded to C", "atoms_like_it_with_itself": 3, "bond_lengths_ang": {"C": [1.35]}, "height_over_the_clean_face's_outermost_heavy_atom_ang": 3.2, "binding_energy_eV": {"r²SCAN": 685.88, "RPBE": 685.87, "PBEsol": 685.93}, "shifts": [{"from": "free C4F6's F bonded to C (the mean of 3 such atoms, at 694.41 eV in r²SCAN, which lie from 693.71 to 694.76)", "eV": {"r²SCAN": -3.62, "RPBE": -3.65, "PBEsol": -3.55}, "initial-state_part_in_r²SCAN_eV": -0.89, "final-state_part_in_r²SCAN_eV": -2.73}], "in_r²SCAN": {"bader_charge_without_and_with_the_hole_e": [-0.66, 0.02], "species'_gain_of_bader_electrons_with_the_hole": 0.68, "range_of_the_like_atoms'_initial-state_shifts_from_this_one_eV": [-0.11, 0.1], "correction_for_the_hole's_images_already_included_eV": -0.04}}, {"line": "W 4f7/2", "atom": "W5", "which_is": "surface W bonded to 10 W, and to 2 C of the species", "atoms_like_it_with_itself": 1, "bond_lengths_ang": {"W": "2.64 to 3.19", "species C": [2.21, 2.31]}, "height_over_the_clean_face's_outermost_heavy_atom_ang": -0.1, "binding_energy_eV": {"r²SCAN": 30.74, "RPBE": 30.8, "PBEsol": 30.81}, "shifts": [{"from": "the substrate's own line", "eV": {"r²SCAN": -0.65, "RPBE": -0.59, "PBEsol": -0.58}, "initial-state_part_in_r²SCAN_eV": -0.59, "final-state_part_in_r²SCAN_eV": -0.06}], "in_r²SCAN": {"bader_charge_without_and_with_the_hole_e": [0.23, -0.37], "correction_for_the_hole's_images_already_included_eV": 0.0}}, {"line": "W 4f7/2", "atom": "W6", "which_is": "surface W bonded to 10 W, and to C of the species", "atoms_like_it_with_itself": 2, "bond_lengths_ang": {"W": "2.69 to 3.18", "species C": [2.19]}, "height_over_the_clean_face's_outermost_heavy_atom_ang": 0.1, "binding_energy_eV": {"r²SCAN": 31.02, "RPBE": 31.03, "PBEsol": 31.04}, "shifts": [{"from": "the substrate's own line", "eV": {"r²SCAN": -0.37, "RPBE": -0.36, "PBEsol": -0.36}, "initial-state_part_in_r²SCAN_eV": -0.27, "final-state_part_in_r²SCAN_eV": -0.1}], "in_r²SCAN": {"bader_charge_without_and_with_the_hole_e": [0.3, -0.31], "range_of_the_like_atoms'_initial-state_shifts_from_this_one_eV": [0.0, 0.06], "correction_for_the_hole's_images_already_included_eV": 0.0}}, {"line": "W 4f7/2", "atom": "W7", "which_is": "surface W bonded to 10 W, and to F of the species", "atoms_like_it_with_itself": 3, "bond_lengths_ang": {"W": "2.72 to 3.19", "species F": [2.24]}, "height_over_the_clean_face's_outermost_heavy_atom_ang": 0.0, "binding_energy_eV": {"r²SCAN": 31.38, "RPBE": 31.38, "PBEsol": 31.4}, "shifts": [{"from": "the substrate's own line", "eV": {"r²SCAN": -0.01, "RPBE": -0.01, "PBEsol": 0.01}, "initial-state_part_in_r²SCAN_eV": 0.17, "final-state_part_in_r²SCAN_eV": -0.18}], "in_r²SCAN": {"bader_charge_without_and_with_the_hole_e": [0.23, -0.33], "correction_for_the_hole's_images_already_included_eV": 0.0}}], "agreement_of_the_functionals": {"shifts_whose_sign_they_agree_on": 6, "shifts_whose_sign_they_disagree_on": 0, "other_shifts_within_0.1_eV_of_zero_in_one_or_more": 1, "their_mean_span": "0.10 eV, or 5% of the shifts' mean size"}, "clean_face's_top_atoms'_binding_energies_in_r²SCAN_eV": ["W bonded to 10 W, 0.0 Å deep: 31.16", "W bonded to 14 W, 2.2 Å deep: 31.40"], "structure": {"about": "In Å, with z along the outward normal. The atoms with lines are numbered, and the rest of the species and the slab's nearest atoms follow.", "cell_ang": [[10.951, 0.0, 0.0], [-3.65, 10.325, 0.0], [0.0, 0.0, 20.0]], "atoms": ["F1 0.00 0.00 0.00", "C2 0.77 2.78 -0.22", "C3 1.02 4.27 -0.15", "F4 1.97 -0.38 0.94", "W5 1.35 2.29 -2.30", "W6 0.40 4.93 -2.15", "W7 -0.51 -0.30 -2.16", "F 0.51 4.83 0.97", "F 2.49 4.50 0.02", "F -0.59 2.53 0.15", "C 1.72 1.73 -0.09", "F 2.93 1.99 0.53", "C 1.48 0.25 -0.15", "W 2.24 -0.32 -2.12", "W 3.15 4.88 -2.15", "W -1.41 2.33 -2.17", "W 0.41 0.98 -4.39", "W 2.25 3.62 -4.39", "W -0.50 7.46 -2.22", "W -2.31 4.88 -2.22", "W -1.42 -1.58 -4.38", "W -3.23 -0.29 -2.22", "W 1.34 6.18 -4.38", "W 4.09 2.27 -2.21", "W 0.42 -2.89 -2.24", "W -0.50 3.58 -4.38", "W 3.17 1.01 -4.39", "W -2.31 1.00 -4.36", "W -1.40 6.17 -4.39", "W 1.32 -1.58 -4.38", "W 2.24 7.48 -2.23", "W -2.33 -2.87 -2.22"]}, "run_times": ["the ground state of a slab in VASP, in PBEsol and then RPBE and then r²SCAN (74 atoms): 4,865 s on 16 vCPUs (AMD EPYC).", "a core hole of a slab in VASP, in PBEsol and then RPBE and then r²SCAN, 7 runs (74 atoms): 4,045 to 9,787 s each on 16 vCPUs (AMD EPYC, Intel Xeon)."]}